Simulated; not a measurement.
{"formula": "CeY2Cu2Al7", "space_group": "R-3m", "property": "relaxed structure and formation energy", "method": {"name": "r²SCAN", "program": "dft", "known_error": "On alloys and other crystals with few anions or none in our tests, it missed measured formation enthalpies by 0.05 eV per atom and volumes by 1.5% on average. Its competing phases and elements may have used any of our builds. Put on one zero, their energies agreed within 0.13 meV per atom in nine of ten, but about one magnetic run in fifty ended in another state."}, "notes": ["A learned potential took the relaxation's first steps, and DFT finished it. No distortion of lower symmetry was looked for, except any that an order of spins or orbitals brings, so the crystal may be unstable against one.", "The hull is built from a list of measured and predicted phases of these elements, in the same method. Most of those were relaxed by a learned potential and then loosely by DFT, which in a few left the potential's cell as it was.", "In our tests the cohesive energies of 22 transition metals missed by 0.4 eV per atom on average, and a compound carries its elements' errors in proportion.", "The states at the Fermi level are averaged over about 0.1 eV.", "A label such as Al1 counts that element's sites, in the structure's order.", "The formation energy is relative to fcc Ce, hcp Y (ferromagnetic in r²SCAN, unlike the real metal; the moments lower that metal by about 40 meV per Y atom), fcc Cu and fcc Al.", "Our list of phases has no other structure of this formula, so none was compared.", "r²SCAN leaves the 4f electron of trivalent Ce at the Fermi level, which can make an insulator a metal. A partly filled 4f shell has several states in r²SCAN, and a calculation can end in one that is up to 0.1 eV per atom above the lowest.", "r²SCAN can give a metal moments that are too large, or that the real one lacks, and can choose the wrong order.", "The moment on Ce is the spin alone, without the orbital moment, which opposes the spin and is usually larger."], "caution": "Some of these results are doubtful; see the notes after them.", "structure": {"cell": {"a": 5.513, "c": 25.504}, "sites": [["Ce", "3a", 0, 0, 0], ["Y", "6c", 0, 0, 0.1418], ["Cu", "6c", 0, 0, 0.3353], ["Al", "3b", 0, 0, 0.5], ["Al", "18h", 0.1637, 0.8363, 0.2545]], "relaxed_in": "r²SCAN", "before_relaxation": {"source": "a calculated one from the Open Quantum Materials Database", "space_group": "R-3m", "cell": {"a": 5.542, "c": 25.693}, "sites": [["Ce", "3a", 0, 0, 0], ["Y", "6c", 0, 0, 0.1419], ["Cu", "6c", 0, 0, 0.3351], ["Al", "3b", 0, 0, 0.5], ["Al", "18h", 0.1635, 0.8365, 0.2538]]}}, "values": {"formation_energy_eV_per_atom": -0.539, "energy_above_hull_meV_per_atom": 0, "cohesive_energy_eV_per_atom": 4.3, "band_gap_eV": 0.0, "states_at_fermi_level_per_eV_per_atom": 0.47, "unenhanced_sommerfeld_coefficient_mJ_per_K2_per_mol_of_atoms": 1.11, "density_g_per_cm3": 4.7, "volume_Å3_per_atom": 18.65, "magnetic_order": "antiferromagnetic", "kind_of_order_is_decided_in_this_method": false, "net_moment_μB_per_formula_unit": 0.0, "dimensions_of_bonding": 3, "is_polar": false, "nearest_neighbours_Å": {"Cu–Al": 2.54, "Al–Al": 2.71, "Ce–Cu": 3.18, "Y–Al": 3.19}, "neighbours": {"Ce": "6 Cu at 3.18 Å, 12 Al at 3.41 Å and 2 Y at 3.62 Å", "Y": "12 Al (6 at 3.19, 3 at 3.25 and 3 at 3.27 Å), 3 Y at 3.43 Å and 1 Ce at 3.62 Å", "Cu": "6 Al (3 at 2.54 and 3 at 2.59 Å), 3 Ce at 3.18 Å and 3 Cu at 3.18 Å", "Al1": "6 Al at 2.76 Å and 6 Y at 3.25 Å [icosahedron]", "Al2": "2 Cu at 2.54 and 2.59 Å, 5 Al (2 at 2.71, 1 at 2.76 and 2 at 2.81 Å), 3 Y (2 at 3.19 and 1 at 3.27 Å) and 2 Ce at 3.41 Å [icosahedron]"}, "lowest_mixture_of_other_formulas": [{"formula": "Y3Cu2Al7", "space_group": "R-3m", "share_of_atoms": 0.667, "formation_energy_eV_per_atom": -0.539, "structure_is_from": "the Materials Project"}, {"formula": "CeAl2", "space_group": "Fd-3m", "share_of_atoms": 0.167, "formation_energy_eV_per_atom": -0.521, "structure_is_from": "the Materials Project"}, {"formula": "CeCu2Al3", "space_group": "P6/mmm", "share_of_atoms": 0.167, "formation_energy_eV_per_atom": -0.465, "structure_is_by_analogy": true}], "energy_above_that_mixture_meV_per_atom": -15}, "notes_on_the_results": {"notes": ["The relaxed crystal is itself among the listed phases, one from OQMD.", "The magnetic order is undecided, since the lowest states are too close to rank with confidence."]}, "run_times": {"relaxation_and_ground_state": ["The learned potential PET-MAD, first guess at the structure, which DFT may not use (12 atoms): 17 s on 4 vCPUs (AMD EPYC).", "r²SCAN single point, 3 runs (12 atoms, spin-polarised): from 67 s (196 k-points, light settings) to 3.9 min (200 k-points, light settings) on 4 vCPUs, summing to 6.8 min.", "r²SCAN single point, 6 runs (spin-polarised): from 1.9 min (24 atoms, 100 k-points, light settings) to 11 min (24 atoms, 256 k-points) on 16 vCPUs, summing to 28 min.", "r²SCAN relaxation, 4 runs (spin-polarised): from 92 s (12 atoms, 196 k-points, 5 steps) to 6.3 min (24 atoms, 256 k-points, 5 steps) on 16 vCPUs (Intel Xeon), summing to 12 min.", "r²SCAN single point (12 atoms, 196 k-points, light settings): 12 s on 4 vCPUs (Intel Xeon).", "r²SCAN single point with band energies (24 atoms, 256 k-points, bands at 88 k-points, spin-polarised): 14 min on 16 vCPUs (Intel Xeon).", "Together these used 15 vCPU-hours."]}}